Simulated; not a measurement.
{"subject": "A step of wet etching: the Si–N bond of Si(OH)₃–NHSiF₃, attacked in water by water, helped by H₃PO₄, with 3 further water molecules", "context": "The cluster is a free molecule that stands for one site of silicon nitride, with no lattice to hold it. The etchant is met in hot phosphoric acid. Clusters and etchants are crossed systematically, so this needn't be a workable etch, and one step's rate isn't a film's etch rate.", "cluster_smiles": "O[Si:1](O)(O)[NH:2][Si](F)(F)F", "etchant_smiles": "[OH2:3].OP(O)(O)=O", "numbered_atoms": "1 is the centre, 2 leaves it, and 3 or an atom like it attacks. Protons on N, O, S and halogens are free to move, so the names are of the starting forms.", "total_charge": 0, "method": {"search": "A learned potential (OrbMol-v2), with a correction for the solvent that we fitted to DFT, searched at random for the complexes, intermediates and saddles, with protons passing directly or by way of the other molecules. It kept only paths on which the named etchant breaks the named bond, though a water may bind the centre too, and which leave the cluster's other bonds whole. So an attack by another of the molecules, on another bond or on a capping group may be faster. Most of that search ran on a quicker network that we taught to copy the potential, which then refined the lowest. All structures are closed shells, so no path by way of radicals, or of the solid's own electrons and holes, was searched.", "structures_and_vibrations": "B3LYP-D4 in PySCF, in a C-PCM continuum of water with SMD's radii (but at least 2 Å for metals), then converged the lowest candidates, followed each saddle downhill to both its ends by relaxations in short steps, and gave the vibrations, by differences of its forces. Its basis is def2-SVP on H to F, and def2-TZVP on heavier atoms without the main groups' f functions, with diffuse functions on N, chalcogens and halogens. Every structure, vibration and energy here is from DFT or beyond. ", "energies": "Final energies are single points by PySCF, in the def2-TZVPD basis with density fitting, in SMD's continuum of water at 25 °C, with SMD18's radii for Br and I and at least 2 Å for each metal. Elements past Kr have def2's scalar-relativistic core potentials, and there is no other relativity, no spin–orbit coupling and no counterpoise correction. The second continuum is C-PCM, with 1.2 times the van der Waals radii (1.32 Å for H, and at least 2.4 Å for metals) and no surface tensions. The values in a vacuum are on the same structures. There most ions with two or more negative charges don't bind their last electrons, which only the basis holds in. CCSD(T) is a composite estimate of its basis limit in a vacuum, with ωB97M-V's solvation energy added: Hartree–Fock in quadruple zeta, MP2's correlation extrapolated from triple and quadruple zeta (both by PySCF), and Psi4's DLPNO-CCSD(T) less its local MP2 in triple zeta, with its normal cut-offs, but for a tight one on pairs and looser ones on triples. The bases are jun-cc-pV(n+d)Z for H, B to F and Al to Cl, cc-pwCVnZ for the d block, and aug-cc-pwCVnZ less its highest diffuse shell for the heavier p block, with core potentials from Cu on. The d block's outer cores and the heavier p block's d shells are correlated, and other cores are frozen. On 14 small reactions of ours, the local approximation was 0.014 eV (0.6% of their mean size) from canonical CCSD(T) on average, and at most 0.04 eV (3%), and bound every complex a little too weakly.", "charges_and_bond_orders": "Charges, Wiberg's bond orders (both in intrinsic atomic orbitals) and frontier levels are ωB97M-V's in SMD. Atoms are numbered by their lines in that point's own structure, and angles are in degrees.", "free_energies": "A free energy adds to each method's energy the zero-point and thermal terms of a rigid rotor and harmonic oscillator, with Grimme's free-rotor entropy for soft modes, at 1 mol/L. Each state is the lowest arrangement that was found for it, with no symmetry number or entropy of conformers, so values are for one bond. Changes of conformer and of hydrogen bonds, the moves of protons away from an intermediate's centre or within the reactants' and products' complexes, and a metal's uptake of water are all taken to be fast.", "barriers_and_rates": "The barrier is the largest rise in free energy along the path, from the separate reactants, their complex, or any intermediate that is reached before that rise's top. B3LYP-D4, with estimated thermal terms, judges which minima off the path are so reached. But where such a minimum seemed deep enough to raise the barrier, and its way in lay within about 30 kJ/mol of that top, ωB97M-V at 25 °C settles it for all methods. Every method's barrier is along the path that is lowest by ωB97M-V, which needn't be its own lowest. Rates are Eyring's, with no tunnelling or recrossing. The continuum is that of pure water at 25 °C at every temperature, which is a rough stand-in for a hot or concentrated bath, and its own entropy is counted in the energy. Bringing molecules together costs a gas's entropy here, so a barrier from the separate reactants probably grows too fast with temperature, by roughly 15 kJ/mol in 100 K, and these rates give no reliable activation energy."}, "known_errors": "These calculations missed their check against measurements, in every method. On 31 measured rates of molecules in water, ωB97M-V's barriers are 13 kJ/mol (17%) off on average, which is over a hundredfold in rate. It orders 49 of 53 clearly different pairs of molecules' rates rightly, but its differences are about as far off as the measured ones are large. Against 19 etch rates of Si, Ge and their compounds, each taken as one site's barrier, it's 27 kJ/mol (30%) off, and orders only 16 of 21 clear pairs rightly, so it doesn't predict selectivities. Its 22 activation energies are 30 kJ/mol (51%) too low on average. No molecule tested an oxidation, fluoride's attack on Si, or any bond of Si or Ge but Si–O, and nothing tested HfO₂, ZrO₂, a low-k film or any III–V compound but AlN. For Si–N bonds, ωB97M-V's barriers are 38 kJ/mol (40%) too low on average against six etch rates of silicon nitride, and they wrongly make it faster than silica in dilute HF. Water's own path also runs in such a bath, so a barrier above water's doesn't mean that this etchant slows the step. In our own tests, three new searches in place of the one, with an earlier and less thorough way of following them up, moved 102 barriers by 4 kJ/mol (6%) on average, 13 of them by over 10, and by at most 26. Converging and vibrating the structures again in a triple-zeta basis on every atom moved 21 smaller cases' barriers by 1.2 kJ/mol (1.4%) on average, and by at most 4. The forces leave out the grid's response. Adding it, on a finer grid, moved 34 structures' free energies by 0.3 kJ/mol on average (0.4% of a typical barrier), and by at most 3.", "separate_reactants": {"about": "The zero of every level is the cluster alone at 1 mol/L, and the etchant together with its waters at 1 mol/L, each in the continuum.", "cluster": {"centre": "Si2", "centre's_charge": 1.94, "centre's_neighbours": [{"atoms": "Si2–N5", "group": "NH(Si), which leaves", "length_ang": 1.722, "bond_order": 0.71, "charge": -1.24, "hydrogen_bonds_accepted": 0}, {"atoms": "Si2–O1", "group": "OH", "length_ang": 1.631, "bond_order": 0.76, "charge": -0.91, "hydrogen_bonds_accepted": 0, "angle_from_the_leaving_atom": 108}, {"atoms": "Si2–O3", "group": "OH", "length_ang": 1.636, "bond_order": 0.76, "charge": -0.91, "hydrogen_bonds_accepted": 0, "angle_from_the_leaving_atom": 115}, {"atoms": "Si2–O4", "group": "OH", "length_ang": 1.636, "bond_order": 0.74, "charge": -0.91, "hydrogen_bonds_accepted": 0, "angle_from_the_leaving_atom": 101}], "highest_filled_eV": -10.99, "lowest_empty_eV": 0.519}, "etchant_with_its_waters": {"molecules": "H₃PO₄ + 4 H₂O", "highest_filled_eV": -11.133}}, "mechanism": "associative: the centre takes a new group, and the bond breaks afterwards", "lowest_path_found": [{"point": "the reactants' complex", "molecules": "Si₂H₄NO₃F₃ + H₃PO₄ + 4 H₂O", "free_energy_at_25_C_kJ_per_mol": {"ωB97M-V": 15.9, "PBE0-D3(BJ)": 7.2, "r²SCAN-D4": 7.8, "LC-ωPBE-D3(BJ)": 14.6, "ωB97M-V in C-PCM": 12.3}, "energy_without_thermal_terms_by_ωB97M-V_kJ_per_mol": -49.2, "centre": "Si2", "centre's_charge": 1.92, "centre's_neighbours": [{"atoms": "Si2–N5", "group": "NH(Si), which leaves", "length_ang": 1.721, "bond_order": 0.71, "charge": -1.25, "hydrogen_bonds_accepted": 0}, {"atoms": "Si2–O1", "group": "OH", "length_ang": 1.632, "bond_order": 0.76, "charge": -0.91, "hydrogen_bonds_accepted": 0, "angle_from_the_leaving_atom": 104}, {"atoms": "Si2–O3", "group": "OH", "length_ang": 1.627, "bond_order": 0.79, "charge": -0.93, "hydrogen_bonds_accepted": 0, "angle_from_the_leaving_atom": 114}, {"atoms": "Si2–O4", "group": "OH", "length_ang": 1.646, "bond_order": 0.72, "charge": -0.89, "hydrogen_bonds_accepted": 1, "angle_from_the_leaving_atom": 106}]}, {"point": "saddle 1", "what": "Between the two ends of its descents, Si2–O17 forms and H22 moves from O13 to N5.", "unstable_mode_per_cm": "920i", "that_mode_mostly_changes": ["N5–H22", "O13–H22"], "free_energy_at_25_C_kJ_per_mol": {"ωB97M-V": 76.1, "PBE0-D3(BJ)": 71.5, "r²SCAN-D4": 64.4, "LC-ωPBE-D3(BJ)": 73.4, "ωB97M-V in C-PCM": 83.9}, "energy_without_thermal_terms_by_ωB97M-V_kJ_per_mol": 7.0, "centre": "Si2", "centre's_charge": 1.85, "centre's_neighbours": [{"atoms": "Si2–N5", "group": "NH(Si), which leaves", "length_ang": 1.897, "bond_order": 0.49, "charge": -1.1, "hydrogen_bonds_accepted": 1}, {"atoms": "Si2–O1", "group": "OH", "length_ang": 1.667, "bond_order": 0.7, "charge": -0.89, "hydrogen_bonds_accepted": 1, "angle_from_the_leaving_atom": 89}, {"atoms": "Si2–O3", "group": "OH", "length_ang": 1.649, "bond_order": 0.75, "charge": -0.9, "hydrogen_bonds_accepted": 0, "angle_from_the_leaving_atom": 92}, {"atoms": "Si2–O4", "group": "OH", "length_ang": 1.67, "bond_order": 0.69, "charge": -0.86, "hydrogen_bonds_accepted": 1, "angle_from_the_leaving_atom": 91}, {"atoms": "Si2–O17", "group": "OH₂", "length_ang": 1.911, "bond_order": 0.41, "charge": -0.71, "hydrogen_bonds_accepted": 0, "angle_from_the_leaving_atom": 177}], "other_changing_bonds": [{"atoms": "N5–H22", "length_ang": 1.296, "bond_order": 0.41}, {"atoms": "O13–H22", "length_ang": 1.21, "bond_order": 0.42}]}, {"point": "intermediate 1", "what": "an adduct", "molecules": "Si₂H₇NO₄F₃⁺ + H₂PO₄⁻ + 3 H₂O", "free_energy_at_25_C_kJ_per_mol": {"ωB97M-V": 60.0, "PBE0-D3(BJ)": 58.4, "r²SCAN-D4": 49.5, "LC-ωPBE-D3(BJ)": 59.9, "ωB97M-V in C-PCM": 65.4}, "energy_without_thermal_terms_by_ωB97M-V_kJ_per_mol": -22.5, "centre": "Si2", "centre's_charge": 1.86, "centre's_neighbours": [{"atoms": "Si2–N5", "group": "NH₂(Si), which leaves", "length_ang": 2.003, "bond_order": 0.39, "charge": -1.0, "hydrogen_bonds_accepted": 0}, {"atoms": "Si2–O1", "group": "OH", "length_ang": 1.656, "bond_order": 0.72, "charge": -0.9, "hydrogen_bonds_accepted": 0, "angle_from_the_leaving_atom": 86}, {"atoms": "Si2–O3", "group": "OH", "length_ang": 1.653, "bond_order": 0.73, "charge": -0.9, "hydrogen_bonds_accepted": 1, "angle_from_the_leaving_atom": 87}, {"atoms": "Si2–O4", "group": "OH", "length_ang": 1.651, "bond_order": 0.73, "charge": -0.91, "hydrogen_bonds_accepted": 0, "angle_from_the_leaving_atom": 87}, {"atoms": "Si2–O18", "group": "OH₂", "length_ang": 1.834, "bond_order": 0.47, "charge": -0.73, "hydrogen_bonds_accepted": 0, "angle_from_the_leaving_atom": 178}]}, {"point": "saddle 2", "what": "Between the two ends of its descents, H26 moves from O18 to O13.", "unstable_mode_per_cm": "704i", "that_mode_mostly_changes": ["O18–H26", "O13–H26"], "free_energy_at_25_C_kJ_per_mol": {"ωB97M-V": 52.0, "PBE0-D3(BJ)": 49.8, "r²SCAN-D4": 39.4, "LC-ωPBE-D3(BJ)": 51.5, "ωB97M-V in C-PCM": 54.0}, "energy_without_thermal_terms_by_ωB97M-V_kJ_per_mol": -20.5, "note": "By ωB97M-V, with the thermal terms, it lies under a neighbouring minimum, and so is no barrier from that side.", "centre": "Si2", "centre's_charge": 1.86, "centre's_neighbours": [{"atoms": "Si2–N5", "group": "NH₂(Si), which leaves", "length_ang": 2.047, "bond_order": 0.36, "charge": -1.0, "hydrogen_bonds_accepted": 0}, {"atoms": "Si2–O1", "group": "OH", "length_ang": 1.661, "bond_order": 0.71, "charge": -0.9, "hydrogen_bonds_accepted": 0, "angle_from_the_leaving_atom": 84}, {"atoms": "Si2–O3", "group": "OH", "length_ang": 1.663, "bond_order": 0.71, "charge": -0.89, "hydrogen_bonds_accepted": 1, "angle_from_the_leaving_atom": 85}, {"atoms": "Si2–O4", "group": "OH", "length_ang": 1.656, "bond_order": 0.72, "charge": -0.91, "hydrogen_bonds_accepted": 0, "angle_from_the_leaving_atom": 85}, {"atoms": "Si2–O18", "group": "OH", "length_ang": 1.775, "bond_order": 0.54, "charge": -0.79, "hydrogen_bonds_accepted": 1, "angle_from_the_leaving_atom": 178}], "other_changing_bonds": [{"atoms": "O13–H26", "length_ang": 1.204, "bond_order": 0.42}, {"atoms": "O18–H26", "length_ang": 1.213, "bond_order": 0.41}]}, {"point": "intermediate 2", "what": "an adduct", "molecules": "Si₂H₆NO₄F₃ + H₃PO₄ + 3 H₂O", "free_energy_at_25_C_kJ_per_mol": {"ωB97M-V": 46.1, "PBE0-D3(BJ)": 47.1, "r²SCAN-D4": 39.4, "LC-ωPBE-D3(BJ)": 47.5, "ωB97M-V in C-PCM": 45.5}, "energy_without_thermal_terms_by_ωB97M-V_kJ_per_mol": -27.8, "centre": "Si2", "centre's_charge": 1.87, "centre's_neighbours": [{"atoms": "Si2–N5", "group": "NH₂(Si), which leaves", "length_ang": 2.102, "bond_order": 0.32, "charge": -1.0, "hydrogen_bonds_accepted": 0}, {"atoms": "Si2–O1", "group": "OH", "length_ang": 1.662, "bond_order": 0.72, "charge": -0.91, "hydrogen_bonds_accepted": 0, "angle_from_the_leaving_atom": 84}, {"atoms": "Si2–O3", "group": "OH", "length_ang": 1.67, "bond_order": 0.68, "charge": -0.89, "hydrogen_bonds_accepted": 1, "angle_from_the_leaving_atom": 81}, {"atoms": "Si2–O4", "group": "OH", "length_ang": 1.657, "bond_order": 0.72, "charge": -0.91, "hydrogen_bonds_accepted": 0, "angle_from_the_leaving_atom": 84}, {"atoms": "Si2–O18", "group": "OH", "length_ang": 1.737, "bond_order": 0.6, "charge": -0.86, "hydrogen_bonds_accepted": 1, "angle_from_the_leaving_atom": 178}]}, {"point": "saddle 3", "what": "Between the two ends of its descents, Si2–N5 breaks.", "unstable_mode_per_cm": "95i", "that_mode_mostly_changes": ["Si2–N5"], "free_energy_at_25_C_kJ_per_mol": {"ωB97M-V": 44.1, "PBE0-D3(BJ)": 45.7, "r²SCAN-D4": 38.3, "LC-ωPBE-D3(BJ)": 47.3, "ωB97M-V in C-PCM": 41.9}, "energy_without_thermal_terms_by_ωB97M-V_kJ_per_mol": -23.2, "note": "By ωB97M-V, with the thermal terms, it lies under a neighbouring minimum, and so is no barrier from that side.", "centre": "Si2", "centre's_charge": 1.88, "centre's_neighbours": [{"atoms": "Si2–N5", "group": "NH₂(Si), which leaves", "length_ang": 2.291, "bond_order": 0.23, "charge": -1.01, "hydrogen_bonds_accepted": 0}, {"atoms": "Si2–O1", "group": "OH", "length_ang": 1.657, "bond_order": 0.72, "charge": -0.9, "hydrogen_bonds_accepted": 0, "angle_from_the_leaving_atom": 80}, {"atoms": "Si2–O3", "group": "OH", "length_ang": 1.65, "bond_order": 0.73, "charge": -0.91, "hydrogen_bonds_accepted": 1, "angle_from_the_leaving_atom": 81}, {"atoms": "Si2–O4", "group": "OH", "length_ang": 1.652, "bond_order": 0.73, "charge": -0.91, "hydrogen_bonds_accepted": 0, "angle_from_the_leaving_atom": 80}, {"atoms": "Si2–O18", "group": "OH", "length_ang": 1.714, "bond_order": 0.63, "charge": -0.87, "hydrogen_bonds_accepted": 1, "angle_from_the_leaving_atom": 177}]}, {"point": "the products' complex", "molecules": "SiH₄O₄ + SiH₂NF₃ + H₃PO₄ + 3 H₂O", "free_energy_at_25_C_kJ_per_mol": {"ωB97M-V": -3.8, "PBE0-D3(BJ)": -5.1, "r²SCAN-D4": -13.2, "LC-ωPBE-D3(BJ)": 1.7, "ωB97M-V in C-PCM": -3.2}, "energy_without_thermal_terms_by_ωB97M-V_kJ_per_mol": -79.9, "centre": "Si2", "centre's_charge": 1.94, "centre's_neighbours": [{"atoms": "Si2–N5", "group": "NH₂(Si), which leaves", "length_ang": 4.064, "bond_order": 0, "charge": -1.04, "hydrogen_bonds_accepted": 1}, {"atoms": "Si2–O1", "group": "OH", "length_ang": 1.644, "bond_order": 0.72, "charge": -0.91, "hydrogen_bonds_accepted": 1}, {"atoms": "Si2–O3", "group": "OH", "length_ang": 1.632, "bond_order": 0.77, "charge": -0.94, "hydrogen_bonds_accepted": 0}, {"atoms": "Si2–O4", "group": "OH", "length_ang": 1.629, "bond_order": 0.76, "charge": -0.91, "hydrogen_bonds_accepted": 0}, {"atoms": "Si2–O18", "group": "OH", "length_ang": 1.64, "bond_order": 0.72, "charge": -0.89, "hydrogen_bonds_accepted": 0}]}], "barrier": {"at_25_C_kJ_per_mol": {"ωB97M-V": 76.1, "PBE0-D3(BJ)": 71.5, "r²SCAN-D4": 64.4, "LC-ωPBE-D3(BJ)": 73.4, "ωB97M-V in C-PCM": 83.9}, "range_over_the_methods_kJ_per_mol": 19.5, "that_range_as_percent_of_ωB97M-V's_barrier": 26, "by_ωB97M-V_it_runs": "from the separate reactants to saddle 1", "its_parts_by_ωB97M-V_kJ_per_mol": {"energy_in_a_vacuum": 100.4, "the_continuum": -93.4, "zero_point_energy": 7.9, "thermal_enthalpy": -3.5, "minus_T_times_entropy": 64.7}, "the_same_rise_by_the_structures'_B3LYP-D4_kJ_per_mol": 71.5}, "rates": [{"celsius": 25, "barrier_by_ωB97M-V_kJ_per_mol": 76.1, "log10_of_the_rate_per_second_with_1_mol_per_L_of_etchant": {"ωB97M-V": -0.5, "PBE0-D3(BJ)": 0.3, "r²SCAN-D4": 1.5, "LC-ωPBE-D3(BJ)": -0.1, "ωB97M-V in C-PCM": -1.9}, "log10_of_the_dilute_rate_constant_from_the_separate_reactants_by_ωB97M-V_L_per_mol_s": -0.5}, {"celsius": 80, "barrier_by_ωB97M-V_kJ_per_mol": 88.4, "log10_of_the_rate_per_second_with_1_mol_per_L_of_etchant": {"ωB97M-V": -0.2, "PBE0-D3(BJ)": 0.5, "r²SCAN-D4": 1.5, "LC-ωPBE-D3(BJ)": 0.2, "ωB97M-V in C-PCM": -1.4}}, {"celsius": 160, "barrier_by_ωB97M-V_kJ_per_mol": 106.5, "log10_of_the_rate_per_second_with_1_mol_per_L_of_etchant": {"ωB97M-V": 0.1, "PBE0-D3(BJ)": 0.7, "r²SCAN-D4": 1.5, "LC-ωPBE-D3(BJ)": 0.4, "ωB97M-V in C-PCM": -0.8}}], "another_path": {"mechanism": "associative: the centre takes a new group, and the bond breaks afterwards", "points": ["the reactants' complex", {"point": "saddle 4", "what": "Between the two ends of its descents, Si2–O17 forms and H27 moves from O14 to O10.", "unstable_mode_per_cm": "121i", "that_mode_mostly_changes": ["Si2–O17"], "free_energy_at_25_C_kJ_per_mol": {"ωB97M-V": 65.5, "PBE0-D3(BJ)": 65.6, "r²SCAN-D4": 59.3, "LC-ωPBE-D3(BJ)": 66.1, "ωB97M-V in C-PCM": 77.8}, "energy_without_thermal_terms_by_ωB97M-V_kJ_per_mol": -6.0, "centre": "Si2", "centre's_charge": 1.88, "centre's_neighbours": [{"atoms": "Si2–N5", "group": "NH(Si), which leaves", "length_ang": 1.728, "bond_order": 0.72, "charge": -1.21, "hydrogen_bonds_accepted": 0}, {"atoms": "Si2–O1", "group": "OH", "length_ang": 1.639, "bond_order": 0.77, "charge": -0.9, "hydrogen_bonds_accepted": 0, "angle_from_the_leaving_atom": 120}, {"atoms": "Si2–O3", "group": "OH", "length_ang": 1.652, "bond_order": 0.71, "charge": -0.87, "hydrogen_bonds_accepted": 1, "angle_from_the_leaving_atom": 116}, {"atoms": "Si2–O4", "group": "OH", "length_ang": 1.696, "bond_order": 0.62, "charge": -0.87, "hydrogen_bonds_accepted": 1, "angle_from_the_leaving_atom": 95}, {"atoms": "Si2–O17", "group": "OH₂", "length_ang": 2.348, "bond_order": 0.2, "charge": -0.75, "hydrogen_bonds_accepted": 0, "angle_from_the_leaving_atom": 81}], "other_changing_bonds": [{"atoms": "O10–H27", "length_ang": 1.084, "bond_order": 0.55}, {"atoms": "O14–H27", "length_ang": 1.373, "bond_order": 0.28}]}, {"point": "intermediate 3", "what": "an adduct", "molecules": "Si₂H₆NO₄F₃ + H₃PO₄ + 3 H₂O", "free_energy_at_25_C_kJ_per_mol": {"ωB97M-V": 50.6, "PBE0-D3(BJ)": 49.2, "r²SCAN-D4": 44.4, "LC-ωPBE-D3(BJ)": 48.0, "ωB97M-V in C-PCM": 54.8}, "energy_without_thermal_terms_by_ωB97M-V_kJ_per_mol": -22.3, "centre": "Si2", "centre's_charge": 1.86, "centre's_neighbours": [{"atoms": "Si2–N5", "group": "NH(Si), which leaves", "length_ang": 1.74, "bond_order": 0.7, "charge": -1.21, "hydrogen_bonds_accepted": 0}, {"atoms": "Si2–O1", "group": "OH", "length_ang": 1.658, "bond_order": 0.74, "charge": -0.91, "hydrogen_bonds_accepted": 0, "angle_from_the_leaving_atom": 124}, {"atoms": "Si2–O3", "group": "OH", "length_ang": 1.685, "bond_order": 0.66, "charge": -0.85, "hydrogen_bonds_accepted": 1, "angle_from_the_leaving_atom": 117}, {"atoms": "Si2–O4", "group": "OH", "length_ang": 1.735, "bond_order": 0.57, "charge": -0.88, "hydrogen_bonds_accepted": 1, "angle_from_the_leaving_atom": 91}, {"atoms": "Si2–O17", "group": "OH₂", "length_ang": 1.958, "bond_order": 0.37, "charge": -0.71, "hydrogen_bonds_accepted": 0, "angle_from_the_leaving_atom": 88}]}, {"point": "saddle 5", "what": "Between the two ends of its descents, H22 moves from O13 to N5.", "unstable_mode_per_cm": "965i", "that_mode_mostly_changes": ["N5–H22", "O13–H22"], "free_energy_at_25_C_kJ_per_mol": {"ωB97M-V": 80.9, "PBE0-D3(BJ)": 73.4, "r²SCAN-D4": 65.8, "LC-ωPBE-D3(BJ)": 75.4, "ωB97M-V in C-PCM": 91.5}, "energy_without_thermal_terms_by_ωB97M-V_kJ_per_mol": 11.1, "centre": "Si2", "centre's_charge": 1.86, "centre's_neighbours": [{"atoms": "Si2–N5", "group": "NH(Si), which leaves", "length_ang": 1.938, "bond_order": 0.47, "charge": -1.1, "hydrogen_bonds_accepted": 1}, {"atoms": "Si2–O1", "group": "OH", "length_ang": 1.651, "bond_order": 0.74, "charge": -0.9, "hydrogen_bonds_accepted": 0, "angle_from_the_leaving_atom": 96}, {"atoms": "Si2–O3", "group": "OH", "length_ang": 1.668, "bond_order": 0.7, "charge": -0.87, "hydrogen_bonds_accepted": 1, "angle_from_the_leaving_atom": 93}, {"atoms": "Si2–O4", "group": "OH", "length_ang": 1.681, "bond_order": 0.67, "charge": -0.86, "hydrogen_bonds_accepted": 1, "angle_from_the_leaving_atom": 85}, {"atoms": "Si2–O17", "group": "OH₂", "length_ang": 1.83, "bond_order": 0.46, "charge": -0.72, "hydrogen_bonds_accepted": 0, "angle_from_the_leaving_atom": 174}], "other_changing_bonds": [{"atoms": "N5–H22", "length_ang": 1.294, "bond_order": 0.41}, {"atoms": "O13–H22", "length_ang": 1.212, "bond_order": 0.41}]}, "intermediate 1", "saddle 2", "intermediate 2", "saddle 3", "the products' complex"], "barrier_at_25_C_kJ_per_mol": {"ωB97M-V": 80.9, "PBE0-D3(BJ)": 73.4, "r²SCAN-D4": 65.8, "LC-ωPBE-D3(BJ)": 75.4, "ωB97M-V in C-PCM": 91.5}}, "net_reaction": {"about": "That bond's reaction with the neutral reagent, between separate molecules in the continuum with no explicit water, each at 1 mol/L but for water, which is pure. Against eight measured equilibria, ωB97M-V's net reactions are 28 kJ/mol (109%) too favourable for the four in which HF replaces a borate's OH, and 6 (47%) off on average for the rest.", "smiles": "O + O[Si](O)(O)N[Si](F)(F)F >> N[Si](F)(F)F + O[Si](O)(O)O", "free_energy_at_25_C_kJ_per_mol": {"ωB97M-V": -44.6, "PBE0-D3(BJ)": -42.9, "r²SCAN-D4": -46.8, "LC-ωPBE-D3(BJ)": -42.2, "CCSD(T)": -44.0, "ωB97M-V in C-PCM": -47.5}, "energy_without_thermal_terms_by_ωB97M-V_kJ_per_mol": -26.2}, "other_saddles_or_held_points": {"about": "These are the structures' own B3LYP-D4 energies, with no thermal terms, above the reactants' complex. None is on the paths above.", "list": [{"between": ["the products' complex", "a side reaction's product"], "is_a_saddle": true, "energy_kJ_per_mol": 48.9, "changing_bonds_ang": ["Si–N 2.38", "O–Si 2.79", "O–H 1.04", "O–H 1.49"]}, {"between": ["the reactants' complex", "a side reaction's product"], "is_a_saddle": true, "energy_kJ_per_mol": 73.3, "changing_bonds_ang": ["Si–O 1.92", "O–Si 2.58", "O–H 1.20", "O–H 1.22"]}, {"between": ["the products' complex", "an adduct"], "is_a_saddle": true, "energy_kJ_per_mol": 74.4, "changing_bonds_ang": ["Si–N 1.95", "N–H 1.36", "O–H 1.16"]}, {"between": ["the products' complex", "intermediate 3"], "is_a_saddle": true, "energy_kJ_per_mol": 77.4, "changing_bonds_ang": ["Si–N 1.95", "N–H 1.35", "O–H 1.17", "O–H 1.08", "O–H 1.40"]}, {"between": ["intermediate 3", "intermediate 2"], "is_a_saddle": true, "energy_kJ_per_mol": 84.5, "changing_bonds_ang": ["N–H 1.35", "O–H 1.17", "O–H 1.04", "O–H 1.49"]}]}, "starts_in_the_search": 8740, "series": ["Si(OH)₃ bound to N, in which what changes is the group that leaves", "Si(OH)₃–NHSiF₃ with each etchant"], "structures_ang": {"the separate cluster": ["O -2.214 -0.856 0.028", "Si -0.691 -0.526 0.511", "O -0.773 -0.375 2.138", "O 0.440 -1.610 0.039", "N -0.177 0.887 -0.328", "Si 1.222 1.124 -1.213", "F 1.352 0.213 -2.513", "F 2.561 0.841 -0.400", "F 1.304 2.630 -1.719", "H -2.801 -1.369 0.605", "H 0.039 -0.198 2.639", "H 0.555 -2.449 0.509", "H -0.816 1.686 -0.296"], "the reactants' complex": ["O 0.469 3.004 -2.020", "Si 0.182 1.941 -0.816", "O 0.023 2.738 0.594", "O -1.142 0.998 -1.075", "N 1.529 0.871 -0.868", "Si 2.752 0.653 -1.968", "F 3.867 1.790 -1.981", "F 2.281 0.565 -3.488", "F 3.526 -0.712 -1.662", "O -2.607 -0.248 2.297", "O 0.330 -3.491 0.238", "P -0.249 -2.061 0.477", "O 0.720 -1.081 1.058", "O -1.483 -2.349 1.389", "O -0.765 -1.598 -0.942", "O -3.482 1.351 0.169", "O -0.150 0.953 2.618", "O 2.593 -3.534 -1.031", "H -0.121 3.757 -2.173", "H -0.063 2.183 1.413", "H -2.012 1.208 -0.638", "H 1.448 0.119 -0.157", "H -1.811 0.266 2.568", "H -2.996 0.277 1.562", "H 1.222 -3.512 -0.253", "H -0.940 -0.611 -1.027", "H -1.971 -1.506 1.746", "H -3.704 2.254 0.447", "H -4.243 1.052 -0.355", "H 0.347 1.087 3.439", "H 0.260 0.174 2.163", "H 3.303 -3.908 -0.485", "H 2.886 -2.630 -1.238"], "saddle 1": ["O 0.313 -0.353 1.817", "Si 0.715 0.530 0.461", "O 1.762 1.804 0.479", "O 0.040 0.065 -0.994", "N -0.761 1.672 0.802", "Si -0.840 3.176 0.002", "F -0.064 4.337 0.752", "F -0.300 3.103 -1.485", "F -2.345 3.679 -0.111", "O -1.110 -2.621 0.842", "O -3.279 -1.837 -0.491", "P -3.441 -0.264 -0.659", "O -2.905 0.392 0.627", "O -2.474 0.174 -1.849", "O -4.844 0.041 -1.035", "O 1.320 -3.031 -0.474", "O 2.173 -0.675 0.193", "O 4.115 0.845 -0.765", "H 1.013 -0.924 2.168", "H 2.672 1.669 0.144", "H 0.555 -0.534 -1.554", "H -1.863 1.006 0.662", "H -1.350 -3.268 1.524", "H -0.773 -1.838 1.330", "H -0.782 1.833 1.818", "H 5.008 0.788 -0.389", "H -1.507 0.118 -1.608", "H -2.459 -2.129 0.006", "H 1.809 -3.783 -0.106", "H 2.972 -0.331 -0.287", "H 4.238 1.026 -1.710", "H 1.949 -1.626 -0.086", "H 0.442 -3.041 -0.024"], "intermediate 1": ["O 1.508 1.111 -2.032", "Si 0.768 0.181 -0.879", "O -0.638 0.719 -0.195", "O 1.241 -1.381 -0.630", "N -0.353 -0.518 -2.385", "Si 0.478 -0.760 -3.883", "F 0.487 0.549 -4.765", "F 1.952 -1.293 -3.697", "F -0.275 -1.872 -4.728", "O -1.705 -2.786 -1.421", "O -1.224 -0.743 3.244", "P -0.099 0.378 3.167", "O 1.211 -0.195 2.681", "O 0.125 0.734 4.709", "O -0.603 1.568 2.384", "O -2.298 -1.222 0.836", "O 1.329 3.197 1.320", "O 1.858 0.807 0.456", "H 2.316 1.587 -1.792", "H -0.603 1.152 0.697", "H 1.940 -1.543 0.020", "H -1.117 0.160 -2.517", "H -1.962 -2.394 -0.556", "H -1.086 -3.498 -1.199", "H -1.657 -0.954 2.363", "H 1.677 0.359 1.380", "H -0.644 1.138 5.147", "H -1.830 -0.490 0.367", "H -3.238 -0.979 0.823", "H 0.932 3.814 0.686", "H 0.567 2.780 1.796", "H 1.771 1.798 0.661", "H -0.828 -1.402 -2.057"], "saddle 2": ["O 1.515 1.093 -2.047", "Si 0.787 0.193 -0.855", "O -0.654 0.733 -0.226", "O 1.217 -1.390 -0.625", "N -0.354 -0.522 -2.397", "Si 0.492 -0.766 -3.881", "F 0.517 0.541 -4.770", "F 1.962 -1.309 -3.687", "F -0.251 -1.875 -4.742", "O -1.728 -2.803 -1.412", "O -1.177 -0.757 3.212", "P -0.108 0.406 3.154", "O 1.226 -0.127 2.621", "O 0.182 0.698 4.689", "O -0.628 1.597 2.403", "O -2.277 -1.206 0.841", "O 1.313 3.259 1.320", "O 1.821 0.780 0.463", "H 2.324 1.570 -1.811", "H -0.624 1.191 0.647", "H 1.895 -1.555 0.047", "H -1.108 0.166 -2.529", "H -1.966 -2.398 -0.548", "H -1.106 -3.512 -1.190", "H -1.628 -0.957 2.331", "H 1.568 0.309 1.553", "H -0.582 1.016 5.200", "H -1.817 -0.477 0.357", "H -3.217 -0.965 0.842", "H 0.910 3.871 0.686", "H 0.556 2.831 1.785", "H 1.773 1.763 0.637", "H -0.832 -1.398 -2.068"], "intermediate 2": ["O 2.574 0.740 -1.831", "Si 1.427 0.161 -0.775", "O -0.101 0.830 -0.847", "O 1.596 -1.357 -0.134", "N 0.702 -0.857 -2.466", "Si -0.345 0.135 -3.410", "F -1.854 0.058 -2.940", "F 0.107 1.644 -3.562", "F -0.358 -0.407 -4.911", "O -1.129 -2.858 -1.524", "O -0.824 -1.168 2.595", "P -0.255 0.117 3.295", "O 1.271 0.238 2.991", "O -0.179 -0.272 4.830", "O -1.052 1.338 3.001", "O -1.921 -0.873 0.274", "O -0.652 2.853 0.778", "O 1.981 0.975 0.656", "H 3.257 1.295 -1.428", "H -0.293 1.626 -0.271", "H 1.959 -1.389 0.763", "H 0.160 -1.678 -2.110", "H -1.505 -2.275 -0.827", "H -0.732 -3.600 -1.044", "H -1.289 -1.027 1.700", "H 1.535 0.559 2.049", "H -1.040 -0.442 5.251", "H -1.362 -0.196 -0.182", "H -2.826 -0.524 0.272", "H -1.486 3.298 0.563", "H -0.830 2.349 1.612", "H 1.977 1.944 0.635", "H 1.488 -1.238 -3.004"], "saddle 3": ["O 2.153 1.044 -1.809", "Si 1.057 0.558 -0.666", "O -0.485 1.113 -0.854", "O 1.260 -0.928 0.027", "N 0.408 -0.769 -2.418", "Si 1.707 -1.338 -3.359", "F 2.126 -0.296 -4.476", "F 2.987 -1.728 -2.509", "F 1.338 -2.681 -4.135", "O -1.255 -2.869 -1.192", "O -1.177 -0.853 2.566", "P -0.745 0.467 3.266", "O 0.796 0.696 3.045", "O -0.829 0.031 4.789", "O -1.571 1.654 2.920", "O -2.214 -0.729 0.268", "O -1.193 3.153 0.700", "O 1.571 1.471 0.690", "H 2.881 1.595 -1.485", "H -0.738 1.905 -0.297", "H 1.590 -0.919 0.937", "H -0.222 -0.159 -2.949", "H -0.760 -3.528 -0.679", "H -1.852 -3.385 -1.757", "H -1.615 -0.785 1.617", "H 1.078 1.050 2.135", "H -0.563 0.717 5.426", "H -1.967 -1.556 -0.210", "H -1.694 -0.030 -0.195", "H -1.364 2.654 1.538", "H -2.048 3.533 0.448", "H 1.513 2.436 0.623", "H -0.171 -1.521 -2.004"], "the products' complex": ["O 1.162 0.023 -1.830", "Si 0.287 -1.366 -1.737", "O 1.229 -2.615 -1.272", "O -0.352 -1.668 -3.205", "N -2.306 1.250 -0.018", "Si -3.284 0.161 -0.834", "F -2.933 -0.126 -2.360", "F -3.656 -1.229 -0.147", "F -4.710 0.895 -0.946", "O -0.169 2.465 -1.540", "O 2.329 2.009 2.619", "P 1.495 1.552 1.355", "O 1.134 2.870 0.611", "O 0.130 0.964 1.851", "O 2.319 0.585 0.574", "O 2.370 -2.078 1.136", "O -0.179 -1.597 1.864", "O -0.995 -1.198 -0.728", "H 1.695 0.240 -1.024", "H 1.729 -2.528 -0.423", "H 0.231 -1.660 -3.978", "H -2.780 2.013 0.465", "H 0.271 1.635 -1.834", "H -1.030 2.151 -1.178", "H 1.875 2.618 3.229", "H 2.536 -1.109 1.032", "H 0.045 -0.048 1.938", "H -0.629 -2.037 2.602", "H 3.165 -2.463 1.534", "H 0.730 -1.981 1.796", "H 0.599 2.749 -0.273", "H -0.824 -1.420 0.218", "H -1.483 0.947 0.504"], "saddle 4": ["O 2.524 -1.794 1.304", "Si 1.408 -0.822 0.601", "O -0.080 -1.487 0.330", "O 2.044 -0.743 -0.969", "N 1.450 0.885 0.866", "Si 2.239 1.991 -0.109", "F 3.796 1.716 -0.319", "F 2.148 3.432 0.570", "F 1.674 2.193 -1.584", "O 0.169 -0.394 -2.790", "O -2.327 -0.133 -0.047", "P -2.148 1.339 -0.629", "O -1.639 2.272 0.428", "O -1.390 1.302 -1.938", "O -3.654 1.709 -1.039", "O -1.132 1.348 2.910", "O 0.531 -0.763 2.779", "O -0.742 -2.755 -2.026", "H 2.452 -1.940 2.259", "H -0.196 -2.020 -0.493", "H 2.790 -1.311 -1.212", "H 1.019 1.285 1.698", "H -0.272 -1.287 -2.678", "H 0.964 -0.453 -2.174", "H -1.472 -0.599 0.178", "H -1.363 1.679 2.001", "H -0.514 0.346 -2.388", "H -0.146 -0.037 2.880", "H -1.980 1.178 3.346", "H -4.219 1.952 -0.286", "H 0.043 -1.582 2.952", "H -1.690 -2.966 -2.053", "H -0.288 -3.542 -2.369"], "intermediate 3": ["O 3.447 -0.137 0.467", "Si 1.812 0.020 0.237", "O 0.880 -1.382 0.152", "O 1.961 0.223 -1.479", "N 0.957 1.529 0.367", "Si 0.649 2.485 -0.971", "F 1.916 3.121 -1.708", "F -0.179 3.763 -0.468", "F -0.264 1.893 -2.138", "O 0.514 -1.065 -3.367", "O -1.439 -1.561 1.289", "P -2.472 -0.410 1.026", "O -2.413 0.736 1.966", "O -2.317 0.058 -0.451", "O -3.881 -1.121 1.213", "O -0.255 0.941 3.535", "O 1.611 -0.163 2.177", "O -1.839 -1.666 -2.237", "H 3.759 -0.178 1.381", "H 0.777 -1.744 -0.742", "H 2.862 0.352 -1.807", "H 0.577 1.863 1.253", "H 1.023 -1.855 -3.603", "H 1.071 -0.584 -2.703", "H -0.523 -1.474 0.860", "H -1.081 0.921 2.981", "H -0.968 -1.460 -2.681", "H 0.852 0.277 2.710", "H -0.068 1.879 3.696", "H -4.035 -1.901 0.651", "H 1.706 -1.068 2.517", "H -2.132 -0.656 -1.182", "H -2.505 -1.638 -2.941"], "saddle 5": ["O 1.936 1.829 0.834", "Si 0.791 0.767 0.297", "O 0.484 -0.577 1.237", "O 0.004 0.933 -1.180", "N -0.729 1.736 1.008", "Si -1.235 3.151 0.197", "F -2.349 2.857 -0.890", "F -1.881 4.177 1.226", "F -0.075 3.946 -0.537", "O -0.362 -2.850 -0.024", "O -2.941 -2.214 -0.109", "P -3.217 -0.659 -0.285", "O -2.604 0.076 0.920", "O -2.417 -0.219 -1.592", "O -4.675 -0.468 -0.495", "O 1.439 -2.165 -1.979", "O 2.137 -0.132 -0.556", "O 4.245 -0.793 0.821", "H 1.685 2.492 1.493", "H -0.205 -0.506 1.914", "H 0.512 0.754 -1.986", "H -1.708 0.893 0.929", "H -0.167 -3.665 0.465", "H 0.012 -2.112 0.516", "H -0.641 1.901 2.019", "H 4.009 -1.025 1.734", "H -1.509 0.159 -1.454", "H -1.974 -2.476 -0.060", "H 1.002 -1.906 -2.806", "H 2.954 -0.374 -0.011", "H 4.865 -0.051 0.907", "H 1.886 -0.931 -1.140", "H 0.728 -2.546 -1.410"]}, "run_times": ["search by a learned potential (OrbMol-v2) plus a model of solvation (33 atoms): 1,140 s on 32 vCPUs (AMD EPYC).", "convergence of saddles, with the descents to their ends, by B3LYP-D4 in C-PCM water, in PySCF, 11 runs (33 atoms): 669 to 2,050 s each on 16 vCPUs (AMD EPYC, Intel Xeon).", "relaxation of the lowest candidates by B3LYP-D4 in C-PCM water, in PySCF, 5 runs (33 atoms): 734 to 1,126 s each on 16 vCPUs (AMD EPYC, Intel Xeon).", "vibrations by B3LYP-D4 in C-PCM water, in PySCF, 11 runs (33 atoms): 1,420 to 2,729 s each on 32 vCPUs (AMD EPYC, Intel Xeon).", "def2-TZVPD single points in PySCF, in four functionals in SMD water, and in ωB97M-V also in C-PCM and a vacuum, 13 runs (33 atoms): 1,205 to 1,942 s each on 8 vCPUs (AMD EPYC, Intel Xeon).", "search by a learned potential (OrbMol-v2) plus a model of solvation, 2 runs (13 to 20 atoms): 114 to 636 s each on 16 vCPUs (AMD EPYC, Intel Xeon).", "relaxation of the lowest candidates by B3LYP-D4 in C-PCM water, in PySCF, 4 runs (3 to 13 atoms): 17 to 199 s each on 4 vCPUs (AMD EPYC).", "vibrations by B3LYP-D4 in C-PCM water, in PySCF, 2 runs (13 to 20 atoms): 171 to 343 s each on 16 vCPUs (AMD EPYC).", "relaxation of the lowest candidates by B3LYP-D4 in C-PCM water, in PySCF (20 atoms): 182 s on 8 vCPUs (AMD EPYC).", "search by a learned potential (OrbMol-v2) plus a model of solvation, 3 runs (3 to 9 atoms): 10 to 208 s each on 4 vCPUs (AMD EPYC).", "vibrations by B3LYP-D4 in C-PCM water, in PySCF, 3 runs (3 to 9 atoms): 7 to 62 s each on 4 vCPUs (AMD EPYC).", "def2-TZVPD single points in PySCF, in four functionals in SMD water, and in ωB97M-V also in C-PCM and a vacuum, 5 runs (3 to 20 atoms): 18 to 464 s each on 4 vCPUs (AMD EPYC, Intel Xeon)."]}